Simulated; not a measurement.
{"formula": "C20H26Cl6N6O4Pu", "space_group": "P-1", "property": "orbital make-up of the electronic states", "method": {"name": "r²SCAN+rVV10, with Löwdin's projections of the states", "program": "our DFT code", "known_error": "In our tests on 61 crystals, our DFT code and VASP agreed within 0.05 eV on a centre and 1 point on a share nine times in ten, but another choice of orbitals often changes a share by 10 to 60% of itself, and typically moves a centre by 0.1 eV, or by 0.3 for an early metal's d and 0.7 for a metal's p."}, "notes": ["Our DFT code projects the states on free atoms' orbitals, made orthogonal by Löwdin's method, and our own script averages over energy, so counts and shares are approximate.", "A shell's centre is the mean energy of the middle 80% of its filled states, over all its element's atoms, and its marks are the means around their 10% and 90% points. Its count includes its share of the bonds, so a formally empty shell has one too.", "Energies are from the valence-band top, and states are counted down to −12 eV. A shell may have gaps between its marks, so its centre is a mean and needn't be a level. Weight in a distant band can pull a mark far out, and the centre too.", "In reality the 5f states of Pu are much changed by spin–orbit coupling and by correlation, which are left out, so their figures are only a rough guide.", "The shares of the highest filled and the lowest empty state are means over any states that are degenerate with them. Those within 0.3 eV can differ, since a flatter band nearby can outweigh that state.", "The rest of the states lies in shells that aren't named, such as most elements' outer s, or in no orbital, as between the atoms. Most metals' empty p shells aren't projected on, so their neighbours' counts and shares take in part of that weight.", "The d shell of Pu is wide enough to take in part of the neighbours' states, so its weight in the filled states can be too high.", "The remaining notes are on the crystal's structure and ground state.", "The ground state's two gaps alone don't show whether spin–orbit coupling has inverted the bands.", "With spin–orbit coupling a gap in r²SCAN+rVV10 is usually too narrow, unless the bands are inverted, so it needn't be nearer the real one than the gap without."], "caution": "Some of these results are doubtful; see the notes after them.", "values": {"filled_shells": {"N 2p": {"electrons_per_atom": 3.2, "centre_eV": -6.8, "lower_mark_eV": -10.2, "upper_mark_eV": -2.0}, "H 1s": {"electrons_per_atom": 0.5, "centre_eV": -7.23, "lower_mark_eV": -10.3, "upper_mark_eV": -4.7}, "Pu 6d": {"electrons_per_atom": 1.7, "centre_eV": -4.09, "lower_mark_eV": -5.0, "upper_mark_eV": -2.9}, "Pu 5f": {"electrons_per_atom": 5.0, "centre_eV": -1.92, "lower_mark_eV": -3.9, "upper_mark_eV": 0.0}, "C 2p": {"electrons_per_atom": 2.6, "centre_eV": -5.91, "lower_mark_eV": -9.6, "upper_mark_eV": -2.3}, "O 2p": {"electrons_per_atom": 4.6, "centre_eV": -4.37, "lower_mark_eV": -8.2, "upper_mark_eV": -2.5}, "Cl 3p": {"electrons_per_atom": 5.5, "centre_eV": -2.19, "lower_mark_eV": -3.4, "upper_mark_eV": -1.6}}, "shares_within_0.3_eV_of_the_valence_band_top_percent": {"Pu 5f": 99, "the rest": 1}, "shares_within_0.3_eV_of_the_conduction_band_bottom_percent": {"Pu 5f": 84, "Cl 3p": 14, "the rest": 2}, "shares_of_the_highest_filled_state_percent": {"Pu 5f": 99, "the rest": 1}, "shares_of_the_lowest_empty_state_percent": {"Pu 5f": 84, "Cl 3p": 13, "the rest": 2}}, "structure": {"cell": {"a": 6.894, "b": 9.667, "c": 11.393, "alpha": 72.03, "beta": 72.38, "gamma": 77.76}, "sites": [["N", "2i", 0.2384, 0.0153, 0.4317], ["N", "2i", 0.2938, 0.5863, 0.6442], ["N", "2i", 0.3272, 0.3751, 0.012], ["H", "2i", 0.1414, 0.3221, 0.6252], ["H", "2i", 0.1522, 0.7048, 0.8535], ["H", "2i", 0.1895, 0.5638, 0.0686], ["H", "2i", 0.1956, 0.9383, 0.2914], ["H", "2i", 0.2181, 0.6788, 0.4203], ["H", "2i", 0.2314, 0.1242, 0.3765], ["H", "2i", 0.2397, 0.3581, 0.4772], ["H", "2i", 0.286, 0.0806, 0.5763], ["H", "2i", 0.2927, 0.512, 0.5958], ["H", "2i", 0.3283, 0.8303, 0.7125], ["H", "2i", 0.332, 0.3236, 0.105], ["H", "2i", 0.4281, 0.3121, 0.7278], ["H", "2i", 0.4521, 0.1876, 0.9504], ["Pu", "1a", 0, 0, 0], ["C", "2i", 0.221, 0.9069, 0.3859], ["C", "2i", 0.2279, 0.5934, 0.8672], ["C", "2i", 0.234, 0.7646, 0.4581], ["C", "2i", 0.2437, 0.5165, 0.9878], ["C", "2i", 0.2705, 0.7303, 0.58], ["C", "2i", 0.2716, 0.9869, 0.5477], ["C", "2i", 0.2903, 0.8466, 0.6237], ["C", "2i", 0.3009, 0.5222, 0.7687], ["C", "2i", 0.3782, 0.3725, 0.7996], ["C", "2i", 0.3914, 0.3018, 0.9215], ["O", "2i", 0.0668, 0.1081, 0.0754], ["O", "2i", 0.2617, 0.3555, 0.5592], ["Cl", "2i", 0.0792, 0.7668, 0.1832], ["Cl", "2i", 0.2295, 0.3418, 0.3005], ["Cl", "2i", 0.3815, 0.9661, 0.8622]], "relaxed_in": "r²SCAN+rVV10", "starting_structure": "a measured one from the Crystallography Open Database"}, "ground_state": {"method": "r²SCAN+rVV10", "program": "our DFT code", "energy_above_hull_meV_per_atom": 234, "magnetic_order": "none"}, "notes_on_the_results": {"notes": ["What a shell has below the lowest energy that is counted, as in the 2s bands of N, O and F, is left out, so its count can be short. That limit may run through a band here, so the marks and centres of N 2p and H 1s may depend on it.", "The remaining notes are on the crystal's structure and ground state.", "In our tests on crystals of molecules, so narrow a gap in r²SCAN+rVV10 was typically 25 to 40% narrower than HSE06's, which may itself be too narrow."]}, "run_times": {"this_property": ["Our DFT code, r²SCAN+rVV10 single point with density of states (63 atoms, 60 k-points, 324-point k-mesh for the density of states): 5.0 min on 16 vCPUs (Intel Xeon)."]}}